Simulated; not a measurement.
{"formula": "Mg2AuGe", "space_group": "P4/mmm", "property": "electric field gradients and quadrupole couplings", "method": {"name": "r²SCAN", "program": "dft", "known_error": "In our tests on 74 crystals, 83 quadrupole couplings of various elements lay typically 10% from the measured ones, and within 25% four times in five, though small ones can be far off."}, "notes": ["Spin–orbit coupling is left out, which can move the gradients at and beside Au. In our tests it moved some heavy elements' by next to nothing, and Bi's in Bi₂Se₃ by over half."], "caution": "Some of these results are doubtful; see the notes after them.", "values": {"sites": null}, "structure": {"cell": {"a": 4.321, "c": 3.837}, "sites": [["Mg", "2e", 0, 0.5, 0.5], ["Au", "1a", 0, 0, 0], ["Ge", "1c", 0.5, 0.5, 0]], "relaxed_in": "r²SCAN", "starting_structure": "a calculated one from the Alexandria database"}, "ground_state": {"method": "r²SCAN", "program": "dft", "energy_above_hull_meV_per_atom": 125, "magnetic_order": "none"}, "notes_on_the_results": {"notes": ["The gradients are for atoms at rest. Vzz is the tensor's principal value of largest size, in 10²¹ V/m², and η its asymmetry. C_Q is the size of eQVzz/h, for ¹⁹⁷Au, which has spin 3/2 and Q = +547 mb (Stone, IAEA, INDC(NDS)-0833, 2021). None is given as a value, since a gradient at Au didn't settle.", "The gradient at Au didn't settle, since its Vzz of about +0.82 changes by 0.55 on a coarser mesh of k-points.", "Vzz at other sites: Mg −0.49, Ge −9.36.", "At another element's site that isn't called unsure, a coarser mesh of k-points may change the gradient by up to a quarter, or by 0.04 × 10²¹ V/m² where it is small.", "The remaining notes are on the crystal's structure and ground state.", "Started from a learned potential's guess instead, DFT relaxes the crystal into another form, with space group P4/mmm and 18.03 Å³ per atom, which is 8 meV per atom lower, and which the energy above the hull doesn't count."]}, "run_times": {"this_property": ["r²SCAN single point with electric field gradients (4 atoms, 13,520 k-points, 800 eV cutoff): 50 s on 16 vCPUs (Intel Xeon).", "r²SCAN single point with electric field gradients (4 atoms, 5,488 k-points, 800 eV cutoff): 57 s on 4 vCPUs (Intel Xeon).", "Together these used 17 vCPU-minutes."]}}